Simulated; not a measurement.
{"formula": "Ni12CuGa3", "space_group": "P4/mmm", "property": "magnetic ground state among collinear orders", "method": {"name": "r²SCAN", "program": "dft", "known_error": "On metals of V to Ni other than oxides and halides in our tests, it told rightly whether a magnet has a net moment or is an antiferromagnet in 82 of 96, made strong magnets' net moments 14% too large on average, and gave moments to 13 of 22 that have no magnetic order. Its competing phases and elements may have used any of our builds. Put on one zero, their energies agreed within 0.13 meV per atom in nine of ten, but about one magnetic run in fifty ended in another state."}, "notes": ["The moments are spins alone, and a site's is that within a sphere whose radius is about 0.4 of its atom's shortest bond.", "A label such as Ni1 counts that element's sites, in the structure's order.", "Moments that are too large can reverse the polarisation's sign, as they do in iron.", "In our tests r²SCAN made most magnetic metals' net moments too large, a few by over half. A weak moment can be several times too large, and even a large one may not be real."], "caution": "Some of these results are doubtful; see the notes after them.", "values": {"magnetic_order": "ferromagnetic", "kind_of_order_is_decided_in_this_method": true, "net_moment_μB_per_formula_unit": 4.94, "magnetisation_T": 0.33, "site_moments_μB": {"Ni1": 0.61, "Ni2": 0.39, "Ni3": 0.43, "Ni4": 0.53, "Ni5": 0.38, "Cu": 0.08}, "spin_polarisation_at_fermi_level_percent": -59, "list_of_orders": [{"order": "parallel spins", "energy_meV_per_magnetic_atom": 0}, {"order": "no moments", "energy_meV_per_magnetic_atom": 40}]}, "structure": {"cell": {"a": 3.531, "c": 14.101}, "sites": [["Ni", "1a", 0, 0, 0], ["Ni", "1b", 0, 0, 0.5], ["Ni", "2g", 0, 0, 0.2486], ["Ni", "4i", 0, 0.5, 0.1229], ["Ni", "4i", 0, 0.5, 0.3739], ["Cu", "1c", 0.5, 0.5, 0], ["Ga", "1d", 0.5, 0.5, 0.5], ["Ga", "2h", 0.5, 0.5, 0.248]], "relaxed_in": "r²SCAN", "starting_structure": "a calculated one from the Alexandria database"}, "ground_state": {"method": "r²SCAN", "program": "dft", "energy_above_hull_meV_per_atom": 20}, "notes_on_the_results": {"notes": ["By their coarse meshes of k-points, the list's energies can be several meV off.", "The polarisation is averaged over about 0.1 eV, and is negative since it favours the minority spin.", "This is the lowest state found from 12 collinear starts. The list's distances and energies, per Ni, are from rougher runs with fewer k-points, on the structure relaxed from parallel spins. With the two compared states relaxed and with the full k-points, the best other state lies 38 meV per Ni higher."]}}